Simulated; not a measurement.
{"capacitor": "A film of polar (Pca2₁) Hf₀.₅Zr₀.₅O₂ (001), 8 cation planes thick, at the polar bulk's lattice, between Ti-ended TiN(111) electrodes, with Y in place of all the outermost cations and 1/2 O removed for each outermost cation at the top face", "model": "It's a periodic stack at 0 K, which starts as one domain with abrupt, coherent interfaces, though the search may move their outermost anions. One slab of the electrode joins the film's top to the next image's bottom, which shorts the capacitor. The cell's area is 79.2 Å², each plane has 6 of the film's cations, and the electrodes are strained onto it. The alloy is one ordered arrangement, with the same composition in every layer, so its gap can differ from a random alloy's. Unless a change is named, the film starts stoichiometric, with each face ending in half of a plane of O, one for each outermost cation. Polarisation is counted from the cubic fluorite's, with every O kept between its two planes of cations.", "method": "Plane-wave PAW DFT in VASP 6.6.1 at 520 eV, with 2 irreducible k-points, Gaussian smearing of 0.15 eV and no spin. For each face the learned potential PET-MAD proposed structures, from a basin-hopping search of the registry and the outermost atoms' places, at one orientation of the electrode. Where it found several low ones, they were ranked by three DFT steps each, in a film of 6 cation planes whose middle was held as in the bulk. The whole stack's atoms and its third cell vector were then relaxed in r²SCAN+rVV10, with PET-MAD proposing the steps. Every other method is a single point on that structure. A barrier is the distance from the Fermi level to the film's band edge, extrapolated to its outermost cations along the straight line of the electrostatic potential at its middle's atoms, whose slope is the field. In a polar (001) fluorite that line is fitted with a tail from each face, which falls to 31% a plane, so its field is the one that the middle would have without the faces' distortions. r²SCAN+rVV10's edges are those of a crystal that repeats the film's middle, on a Γ-centred mesh and without spin–orbit coupling. Each other method's edges are those, moved by its difference from r²SCAN+rVV10 in the bulk. r²SCAN+rVV10, PBEsol, LDA and RPBE, whose gaps are too small, are each self-consistent in the whole stack, as is TASK, whose gap is wider. The values with HSE06's edges keep r²SCAN+rVV10's potential and Fermi level in the stack. The polarisation is the Berry phase of the crystal that repeats the middle, and the displacement field adds the electrons' response to the film's field, by PBEsol's optical permittivity. A layer's offset is null where it lacks a fifth or more of the bulk's anions. A contact is a pair within 1.2 times the sum of its covalent radii, and isn't a bond where anions lie between two metals.", "known_errors": "These ideal interfaces miss our marks against measured ones, which are rough, oxidised and full of defects. Our 52 barriers with HSE06's edges are a mean of 0.6 eV (28%) off, counting three that we couldn't calculate as wholly wrong, and their changes between electrodes 0.47 eV (94%), with 71% of signs right. In GaN the Fermi level always came out too near the valence band, by up to 1.2 eV. In our own tests, HSE06 in the whole stack differed from its edges alone by a mean of 0.15 eV, and by up to 0.7 (25%). An electrode twice as thick moved two stacks' barriers by up to 0.07 eV (3%), and Quantum ESPRESSO matched VASP's PBEsol barriers to a mean of 0.01 eV (under 1%). The barriers' changes on switching also miss our mark. Eight are a mean of 0.7 eV (130%) from measured ones, which is worse than guessing no change. SrRuO₃'s screening length on BaTiO₃ is 2.1 and 3.4 times two measured ones. An electrode twice as thick moved two stacks' changes by 0.05 eV (14 and 10%). The four built-in voltages that we checked against measurements were a mean of 1.3 V (about 190%) off, and two had the wrong sign. These energies have no measured values to be checked against. Faces of nearly the same energy can have very different barriers, and the search can miss a lower one. Between HfO₂, Hf₀.₅Zr₀.₅O₂ and ZrO₂ on one electrode, beyond the usual shift between those films, 30% of the barriers differed by over 0.25 eV (14% of their mean), and the worst by 2.5 eV, which can reverse the change on switching. So such a difference may come from the face that was found, and not from the film or electrode.", "the_film's_bulk": {"lattice": "stress-free", "atoms_in_its_cell": 12, "that_cell's_r²SCAN+rVV10_edges_A": [5.245, 5.035, 5.057], "angles_deg": [90.0, 90.0, 90.0], "gaps_eV": {"r²SCAN+rVV10": 4.59, "PBEsol": 4.03, "LDA": 3.97, "RPBE": 4.14, "TASK": 5.33, "HSE06": 5.75}, "the_polar_phase's_r²SCAN+rVV10_polarisation_across_the_film_uC_per_cm2": 54.7, "its_PBEsol_optical_permittivity": 5.22}, "the_electrodes": {"crystal": "rock-salt TiN", "face": "Ti-ended TiN(111)", "r²SCAN+rVV10_bulk_a_b_c_A": [4.222, 4.222, 4.222], "principal_strains_to_fit_the_film_percent": [1.4, 1.2], "atomic_planes": 7, "atoms_in_its_first_plane": {"Ti": 10}}, "on_switching": {"about": "Each polarity has its own lowest interfaces, so these include any change in their bonding or registry, which a real electrode may not follow. The effective screening length is ε₀ times the barrier's change over the displacement field's, and is negative where that bonding outweighs the imperfect screening.", "the_top_electrode": {"electron_barrier_with_the_polarisation_pointing_away_less_towards_it_eV": {"r²SCAN+rVV10": 1.33, "PBEsol": 1.17, "LDA": 1.17, "RPBE": 1.22, "the_methods_agree_in_sign": "yes", "PBEsol_on_a_finer_k-mesh": 1.21, "r²SCAN+rVV10_with_spin": 1.31}, "r²SCAN+rVV10_effective_screening_length_A": 0.137}, "mean_of_the_two_electron_barriers_upwards_less_downwards_eV": {"r²SCAN+rVV10": -0.44, "PBEsol": -0.39, "LDA": -0.39, "RPBE": -0.4, "the_methods_agree_in_sign": "yes"}, "energy_polarised_upwards_less_downwards_J_per_m2": {"r²SCAN+rVV10": -0.61, "PBEsol": -0.53, "LDA": -0.52, "RPBE": -0.53, "the_methods_agree_in_sign": "yes", "PBEsol_on_a_finer_k-mesh": -0.52, "r²SCAN+rVV10_with_spin": -0.61}, "r²SCAN+rVV10_voltage_on_the_top_electrode_that_would_make_both_equally_stable_to_first_order_V": 0.72}, "what_the_change_does": {"about": "These are against the same capacitor with no change. The changed face was searched afresh, so they include any change in its reconstruction or registry, which can outweigh a small change's own effect.", "without_the_change": "It stays polar, with 90% of the bulk's polarisation across its middle, though at a face it became distorted.", "polarised_upwards": {"outcome": "It stays polar, with 91% of the bulk's polarisation across its middle.", "shift_of_the_top's_electron_barrier_eV": {"the_methods_agree_in_sign": "yes"}}, "polarised_downwards": {"outcome": "It stays polar, with 73% of the bulk's polarisation across its middle, though at a face it became distorted.", "shift_of_the_top's_electron_barrier_eV": {"r²SCAN+rVV10": 0.91, "PBEsol": 0.83, "LDA": 0.81, "RPBE": 0.87, "the_methods_agree_in_sign": "yes"}}}, "polarised_upwards": {"outcome": "It stays polar, with 91% of the bulk's polarisation across its middle.", "between_the_outermost_cation_planes_A": 17.57, "barriers_at_the_bottom_and_top_eV": {"HSE06's edges on r²SCAN+rVV10's line-up": {"for_electrons": [1.25, 0.94], "for_holes": [4.5, 4.81]}, "r²SCAN+rVV10": {"for_electrons": [0.83, 0.51], "for_holes": [3.76, 4.08]}, "PBEsol": {"for_electrons": [0.68, 0.45], "for_holes": [3.34, 3.58]}, "LDA": {"for_electrons": [0.65, 0.41], "for_holes": [3.32, 3.56]}, "RPBE": {"for_electrons": [0.72, 0.47], "for_holes": [3.42, 3.67]}, "TASK": {"for_electrons": [1.05, 0.59], "for_holes": [4.27, 4.74]}, "PBEsol_on_a_finer_k-mesh": {"for_electrons": [0.67, 0.44], "for_holes": [3.35, 3.58]}, "r²SCAN+rVV10_with_spin": {"for_electrons": [0.78, 0.53], "for_holes": [3.81, 4.06]}}, "r²SCAN+rVV10_in_the_middle": {"upward_polarisation_of_its_structure_at_no_field_uC_per_cm2": 50.0, "upward_displacement_field_uC_per_cm2": 49.2, "strain_across_the_film_percent": 0.2}, "r²SCAN+rVV10_cation_planes_from_the_bottom": {"height_A": [0.0, 2.49, 5.03, 7.56, 10.09, 12.63, 15.19, 17.57], "cations'_offset_above_their_layer's_anions_A": [null, 0.26, 0.27, 0.27, 0.27, 0.26, 0.25, null], "that_offset_in_the_bulk_A": [0.29, 0.29, 0.29, 0.29, 0.29, 0.29, 0.29, 0.29], "states_at_the_Fermi_level_per_eV_and_cation": [0.23, 0.013, 0.0019, 0.00022, 0.00039, 0.0035, 0.018, 0.17], "nearest_phase_of_each_pair_of_neighbouring_layers": ["polar upwards", "polar upwards", "polar upwards", "polar upwards", "polar upwards", "polar upwards", "polar upwards, but distorted"], "cations'_mean_Bader_charge_e": [2.19, 2.67, 2.67, 2.67, 2.67, 2.67, 2.65, 1.91]}, "r²SCAN+rVV10_interfaces": {"bottom": {"outermost_cations_to_the_electrode's_first_plane_A": 2.77, "that_plane's_buckling_A": 0.17, "outermost_non-metals'_heights_beyond_those_cations_A": {"O": [1.38, 1.43, 1.49, 1.5, 1.65, 1.67]}, "contacts_from_the_film_to_the_electrode": [{"pair": "O–Ti", "per_nm2": 22.7, "shortest_and_mean_A": [2.07, 2.16]}, {"pair": "Zr–Ti", "per_nm2": 13.9, "shortest_and_mean_A": [2.9, 3.46]}, {"pair": "Hf–Ti", "per_nm2": 12.6, "shortest_and_mean_A": [2.93, 3.4]}], "Bader_charge_of_the_electrode's_nearer_half_e_per_nm2": 6.11, "outermost_non-metals'_mean_Bader_charges_e": {"O": -1.4}, "search": "PET-MAD relaxed 192 structures, and DFT tried 4. In J/m² over the chosen one they had 0.05, 0.00, 0.08, 0.08 in r²SCAN+rVV10, roughly, and -0.01, 0.00, 0.02, 0.09 on PET-MAD."}, "top": {"outermost_cations_to_the_electrode's_first_plane_A": 2.81, "that_plane's_buckling_A": 0.12, "outermost_non-metals'_heights_beyond_those_cations_A": {"O": [1.41, 1.48, 1.48]}, "contacts_from_the_film_to_the_electrode": [{"pair": "O–Ti", "per_nm2": 11.4, "shortest_and_mean_A": [2.09, 2.17]}, {"pair": "Y–Ti", "per_nm2": 27.8, "shortest_and_mean_A": [3.05, 3.48]}], "the_film_is_reconstructed_here": "Its atoms under the outermost cations lie up to 0.6 Å from the bulk's sites.", "Bader_charge_of_the_electrode's_nearer_half_e_per_nm2": 0.27, "outermost_non-metals'_mean_Bader_charges_e": {"O": -1.49}, "search": "PET-MAD relaxed 192 structures, and DFT tried 4. In J/m² over the chosen one they had 0.05, 0.00, 0.01, 0.03 in r²SCAN+rVV10, roughly, and -0.02, 0.00, 0.01, 0.03 on PET-MAD."}}, "r²SCAN+rVV10_structure": {"formula": "O93Hf21Zr21Y6Ti40N30", "cell_A": [[5.245, 0.0, 0.0], [0.005, 15.105, 0.0], [0.721, -2.962, 30.233]], "only_these_atoms_are_printed": "those from 0.7 Å inside the outermost cations' planes to 3.7 Å outside", "atoms_x_y_z_A": "Ti 3.41 11.99 -2.86; Ti 0.81 10.48 -2.84; Ti 0.75 13.52 -2.83; Ti 3.29 15.00 -2.77; Ti 0.78 4.47 -2.77; Ti 3.42 2.88 -2.76; Ti 0.68 1.43 -2.74; Ti 3.32 8.99 -2.72; Ti 3.38 5.94 -2.72; Ti 0.78 7.46 -2.70; O 1.70 12.02 -1.67; O 4.33 10.57 -1.65; O 4.23 1.28 -1.50; O 1.46 14.95 -1.49; O 4.12 13.53 -1.43; O 1.47 9.06 -1.38; Hf 5.10 14.98 -0.06; Zr 2.56 2.42 -0.03; Zr 2.54 7.49 -0.03; Hf 5.18 4.91 0.00; Hf 5.21 9.85 0.04; Zr 2.61 12.52 0.08; Y 5.10 12.40 17.53; Y 2.48 10.01 17.53; Y 5.08 7.40 17.56; Y 2.38 5.05 17.59; Y 2.45 15.04 17.60; Y 5.03 2.22 17.61; O 0.65 0.15 18.97; O 3.34 1.48 19.05; O 0.71 5.93 19.05; Ti 4.23 15.09 20.32; Ti 1.52 7.46 20.33; Ti 4.09 9.05 20.35; Ti 1.45 13.61 20.35; Ti 4.21 5.95 20.36; Ti 1.54 1.50 20.36; Ti 1.43 10.55 20.38; Ti 4.04 12.05 20.39; Ti 1.42 4.53 20.44; Ti 4.02 2.92 20.44"}}, "polarised_downwards": {"outcome": "It stays polar, with 73% of the bulk's polarisation across its middle, though at a face it became distorted.", "between_the_outermost_cation_planes_A": 17.59, "barriers_at_the_bottom_and_top_eV": {"HSE06's edges on r²SCAN+rVV10's line-up": {"for_electrons": [0.8, 2.26], "for_holes": [4.93, 3.47]}, "r²SCAN+rVV10": {"for_electrons": [0.38, 1.84], "for_holes": [4.2, 2.74]}, "PBEsol": {"for_electrons": [0.29, 1.61], "for_holes": [3.72, 2.39]}, "LDA": {"for_electrons": [0.26, 1.57], "for_holes": [3.7, 2.38]}, "RPBE": {"for_electrons": [0.3, 1.69], "for_holes": [3.82, 2.43]}, "PBEsol_on_a_finer_k-mesh": {"for_electrons": [0.28, 1.65], "for_holes": [3.73, 2.36]}, "r²SCAN+rVV10_with_spin": {"for_electrons": [0.37, 1.84], "for_holes": [4.21, 2.74]}}, "upward_field_in_the_film_MV_per_cm": {"r²SCAN+rVV10": 8.3, "PBEsol": 7.5, "LDA": 7.5, "RPBE": 7.9}, "r²SCAN+rVV10_in_the_middle": {"upward_polarisation_of_its_structure_at_no_field_uC_per_cm2": -40.1, "upward_displacement_field_uC_per_cm2": -36.3, "strain_across_the_film_percent": 0.4}, "r²SCAN+rVV10_cation_planes_from_the_bottom": {"height_A": [0.0, 2.31, 4.83, 7.37, 9.91, 12.45, 14.98, 17.59], "cations'_offset_above_their_layer's_anions_A": [null, -0.14, -0.22, -0.22, -0.22, -0.22, -0.34, null], "that_offset_in_the_bulk_A": [-0.29, -0.29, -0.29, -0.29, -0.29, -0.29, -0.29, -0.29], "states_at_the_Fermi_level_per_eV_and_cation": [0.31, 0.042, 0.0071, 0.00042, 5.1e-05, 0.00025, 0.0026, 0.07], "nearest_phase_of_each_pair_of_neighbouring_layers": ["distorted", "polar downwards", "polar downwards", "polar downwards", "polar downwards", "polar downwards", "polar downwards, but distorted"], "cations'_mean_Bader_charge_e": [1.99, 2.54, 2.65, 2.67, 2.67, 2.67, 2.65, 2.05]}, "r²SCAN+rVV10_interfaces": {"bottom": {"outermost_cations_to_the_electrode's_first_plane_A": 2.65, "that_plane's_buckling_A": 0.17, "outermost_non-metals'_heights_beyond_those_cations_A": {"O": [1.27, 1.29, 1.29, 1.31, 1.46, 1.56]}, "contacts_from_the_film_to_the_electrode": [{"pair": "O–Ti", "per_nm2": 22.7, "shortest_and_mean_A": [2.08, 2.18]}, {"pair": "Hf–Ti", "per_nm2": 12.6, "shortest_and_mean_A": [2.87, 3.28]}, {"pair": "Zr–Ti", "per_nm2": 13.9, "shortest_and_mean_A": [2.9, 3.38]}], "the_film_is_reconstructed_here": "Its atoms under the outermost cations lie up to 0.9 Å from the bulk's sites.", "Bader_charge_of_the_electrode's_nearer_half_e_per_nm2": 5.91, "outermost_non-metals'_mean_Bader_charges_e": {"O": -1.42}, "search": "PET-MAD relaxed 192 structures, and DFT tried 4. In J/m² over the chosen one they had 0.00, 0.08, 0.08, 0.11 in r²SCAN+rVV10, roughly, and 0.00, 0.01, 0.04, 0.08 on PET-MAD."}, "top": {"outermost_cations_to_the_electrode's_first_plane_A": 2.96, "that_plane's_buckling_A": 0.1, "outermost_non-metals'_heights_beyond_those_cations_A": {"O": [1.63, 1.65, 1.69]}, "contacts_from_the_film_to_the_electrode": [{"pair": "O–Ti", "per_nm2": 15.1, "shortest_and_mean_A": [2.06, 2.14]}, {"pair": "Y–Ti", "per_nm2": 26.5, "shortest_and_mean_A": [3.05, 3.58]}], "the_film_is_reconstructed_here": "Its atoms under the outermost cations lie up to 2.7 Å from the bulk's sites.", "Bader_charge_of_the_electrode's_nearer_half_e_per_nm2": 2.51, "outermost_non-metals'_mean_Bader_charges_e": {"O": -1.46}, "search": "PET-MAD relaxed 192 structures, and DFT tried 4. In J/m² over the chosen one they had 0.00, 0.03, 0.01, 0.33 in r²SCAN+rVV10, roughly, and 0.00, 0.01, 0.05, 0.35 on PET-MAD."}}, "r²SCAN+rVV10_structure": {"formula": "O93Y6Hf21Zr21Ti40N30", "cell_A": [[5.245, 0.0, 0.0], [0.005, 15.105, 0.0], [0.946, -1.596, 30.288]], "only_these_atoms_are_printed": "those from 0.7 Å inside the outermost cations' planes to 3.7 Å outside", "atoms_x_y_z_A": "Ti 3.64 0.05 -2.74; Ti 0.96 1.55 -2.71; Ti 0.98 13.64 -2.69; Ti 3.55 3.07 -2.68; Ti 1.01 7.61 -2.66; Ti 3.65 6.03 -2.65; Ti 0.94 4.60 -2.62; Ti 3.49 12.12 -2.60; Ti 3.60 9.07 -2.59; Ti 0.96 10.62 -2.57; O 1.87 0.05 -1.56; O 4.45 1.56 -1.46; O 4.34 13.81 -1.31; O 1.77 12.13 -1.29; O 1.77 3.15 -1.29; O 4.42 4.39 -1.27; Zr 2.63 5.03 -0.13; Hf 0.06 12.49 -0.02; Zr 2.61 10.13 -0.02; Hf 0.09 2.78 -0.02; Hf 5.23 7.74 0.02; Zr 2.95 15.06 0.17; Y 0.10 10.13 17.53; Y 2.72 12.62 17.54; Y 5.23 0.16 17.57; Y 2.75 7.53 17.57; Y 2.38 2.50 17.62; Y 0.16 5.58 17.74; O 1.09 7.31 19.22; O 1.08 1.51 19.24; O 3.71 6.03 19.28; O 3.70 3.03 19.35; Ti 1.90 15.09 20.50; Ti 4.61 7.49 20.51; Ti 4.59 1.53 20.52; Ti 1.87 8.97 20.53; Ti 4.50 13.53 20.54; Ti 1.98 6.01 20.56; Ti 1.88 12.01 20.57; Ti 4.49 4.47 20.58; Ti 4.50 10.52 20.59; Ti 1.95 2.97 20.60"}}, "run_times": ["r²SCAN+rVV10 relaxation of the film's bulk crystal in VASP (12 atoms): 974 s on 32 vCPUs (AMD EPYC).", "r²SCAN+rVV10, PBEsol, LDA, RPBE, TASK band edges of the film's bulk crystal in VASP (12 atoms): 110 s on 32 vCPUs (AMD EPYC).", "HSE06 band edges of the film's bulk crystal in VASP (12 atoms): 2,856 s on 32 vCPUs (AMD EPYC).", "r²SCAN+rVV10 Berry phases and PBEsol optical permittivity of the film's bulk crystal in VASP (12 atoms): 1,084 s on 32 vCPUs (AMD EPYC).", "r²SCAN+rVV10 relaxation of an electrode's bulk crystal in VASP (8 atoms): 752 s on 16 vCPUs (AMD EPYC).", "search for an interface's structure with the learned potential PET-MAD, 4 runs (139 to 142 atoms): 565 to 835 s each on 32 vCPUs (AMD EPYC, Intel Xeon).", "first relaxation of a capacitor with the learned potential PET-MAD, 18 runs (175 to 214 atoms): 16 to 47 s each on 8 vCPUs (AMD EPYC, Intel Xeon).", "r²SCAN+rVV10 relaxation of a capacitor in VASP, with steps from PET-MAD, 20 runs (175 to 214 atoms): 2,300 to 12,355 s each on 32 vCPUs (AMD EPYC, Intel Xeon).", "r²SCAN+rVV10 single point of a capacitor in VASP, with Bader charges by critic2, 3 runs (211 to 214 atoms): 2,504 to 3,171 s each on 32 vCPUs (AMD EPYC).", "PBEsol, LDA, RPBE single points of a capacitor in VASP, 3 runs (211 to 214 atoms): 2,857 to 4,147 s each on 32 vCPUs (AMD EPYC, Intel Xeon).", "PBEsol single point of a capacitor in VASP, 3 runs (211 to 214 atoms): 2,658 to 3,719 s each on 32 vCPUs (AMD EPYC, Intel Xeon).", "r²SCAN+rVV10 single point of a capacitor with spin in VASP, 3 runs (211 to 214 atoms): 5,027 to 7,150 s each on 32 vCPUs (AMD EPYC, Intel Xeon).", "TASK single point of a capacitor in VASP, 2 runs (211 to 214 atoms): 1,863 to 2,500 s each on 32 vCPUs (AMD EPYC, Intel Xeon).", "r²SCAN+rVV10 band edges and Berry phase of a crystal that repeats the film's middle in VASP, 3 runs (12 atoms): 80 to 91 s each on 32 vCPUs (AMD EPYC, Intel Xeon).", "single points of a capacitor in VASP, with no result: 3,943 s on 32 vCPUs (AMD EPYC)."]}